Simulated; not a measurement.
{"formula": "Rb2TeSe4", "space_group": "C2/m", "property": "effective masses", "method": {"name": "r²SCAN+rVV10 without spin–orbit coupling or phonons, as the bare bands' conductivity masses, averaged over each edge's carriers at 300 K", "program": "The DFT code and BoltzTraP2 26.3.1", "known_error": "In our tests against HSE06 with spin–orbit coupling, r²SCAN's mean masses were 8% off for the electrons of 12 semiconductors and 13% off for the holes of nine, which were mostly too light."}, "notes": ["A carrier's mass is the harmonic mean over directions.", "The distance to the next band is the least at one k-point, among the states within 0.1 eV of the edge.", "Spin–orbit coupling on its heavy atoms can change the masses markedly.", "Coordinates of k are in the reciprocal axes of the conventional cell.", "The remaining notes are on the crystal's structure and ground state.", "Without spin–orbit coupling, a narrow gap in r²SCAN+rVV10 of a compound of Sb, Te, Hg or Tl can be too wide as well as too narrow."], "values": {"electron_mass_mₑ": 0.54, "electron_masses_by_direction_mₑ": {"at 19° from [101]": 0.2, "at 21° from c": 2.1, "along b": 4.6}, "electron_density_of_states_mass_mₑ": 1.7, "effective_density_of_conduction_states_at_300_K_per_cm3": 5.4e+19, "conduction_bottom_at": "near k = (1, 0.18, −0.5)", "distance_to_the_next_conduction_band_eV": 0.64, "hole_mass_mₑ": 0.72, "hole_masses_by_direction_mₑ": {"along b": 0.53, "at 13° from the normal to the ab plane": 0.62, "at 13° from a": 1.5}, "hole_density_of_states_mass_mₑ": 1.2, "effective_density_of_valence_states_at_300_K_per_cm3": 3.3e+19, "valence_top_at": "Γ", "distance_to_the_next_valence_band_eV": 0.38}, "structure": {"cell": {"a": 10.995, "b": 8.561, "c": 5.283, "beta": 116.24}, "sites": [["Rb", "4i", 0.3235, 0, 0.6662], ["Te", "2a", 0, 0, 0], ["Se", "8j", 0.0849, 0.2373, 0.7381]], "relaxed_in": "r²SCAN+rVV10", "starting_structure": "a calculated one from the Materials Project"}, "ground_state": {"method": "r²SCAN+rVV10", "program": "dft", "energy_above_hull_meV_per_atom": 0, "magnetic_order": "none"}, "run_times": {"this_property": ["r²SCAN+rVV10 single point with band energies, 2 runs (7 atoms, 45 k-points): 7 s (bands at 1 k-point) and 17 s (bands at 78 k-points) on 4 vCPUs (AMD EPYC).", "r²SCAN+rVV10 single point with band energies, 4 runs (7 atoms, 45 k-points): from 8 s (bands at 258 k-points) to 12 s (bands at 320 k-points) on 16 vCPUs (AMD EPYC), summing to 41 s.", "BoltzTraP2, band interpolation and Boltzmann transport (7 atoms, 3 bands, 590 irreducible k-points): 5 s on 4 vCPUs (AMD EPYC).", "Together these used 13 vCPU-minutes."]}}